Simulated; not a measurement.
{"formula": "YCu4ZnGa2", "space_group": "R-3m", "property": "optical response and colour of a metal", "method": {"name": "r²SCAN", "program": "dft", "known_error": "In our tests on 21 metals, its reflectance near 633 nm missed the measured one by 4 percentage points in the median, but by 19 to 28 in copper, TiN and AuAl₂, and in an earlier test by 38 in VN."}, "notes": ["The spectrum is that of independent particles, without local fields or spin–orbit coupling. The free electrons' damping isn't calculated, but taken as 0.1 eV. The transitions between bands are smeared by 0.1 eV, and their lifetimes, which would smooth peaks and dips, are left out.", "A reflectance is a flat surface's at normal incidence, and the colour is that of its mirror reflection in daylight. They and ε are means over polarisations. The film is free-standing and has that mean ε, and the sunlight is AM1.5G. The sphere is far smaller than the wavelength, and a value for a range is a mean over photon energy. The dip is the lowest clear local minimum from 390 to 750 nm, and its place is only rough.", "r²SCAN puts the filled d bands of Cu too high, so any transitions from them begin too low, in a true metal by some tenths of an eV.", "The lowest plasmon is taken as the first energy at which ε₁ rises through zero with an ε₂ under 2, or under 5 if that zero is sharp. The strongest peak of energy loss can lie far higher. Over 8 eV ε₁ often grazes zero, so the plasmon can be many eV wide, and another zero could have counted. Its energy hasn't been tested against measurement."], "values": {"unscreened_plasma_energy_of_free_electrons_eV": 6.06, "least_unscreened_plasma_energy_over_polarisations_eV": 4.91, "polarisation_of_plasmon_and_onset": "across c", "lowest_plasmon_eV": 13.79, "interband_onset_eV": null, "reflectance_percent": {"450 nm": 49, "550 nm": 59, "633 nm": 77, "650 nm": 78}, "permittivity_at_633_nm": {"ε1": -13, "ε2": 9.6}, "dip_in_reflectance": {"wavelength_nm": 410, "reflectance_percent": 42}, "interband_ε2": {"0.5 eV": 64, "0.75 eV": 67, "1 eV": 42, "1.25 eV": 32, "1.5 eV": 23, "2 eV": 8.7, "3 eV": 9.3, "5 eV": 6.0}, "plasmonic_quality_−ε1/ε2_at_633_nm": 1.4, "colour_CIELAB": {"L*": 82, "a*": 10, "b*": 13, "C*": 17}, "sunlight_absorbed_by_an_opaque_piece_percent": 29, "daylight_through_a_10_nm_film_percent": 41, "width_of_hyperbolic_range_eV": 0.0, "absorption_of_a_small_sphere_in_water_um2_per_um3": {"400 to 700 nm": 24, "700 to 1350 nm": 2.6}, "mean_interband_ε2_from_800_to_2500_nm": 44}, "structure": {"cell": {"a": 4.115, "c": 24.87}, "sites": [["Y", "3a", 0, 0, 0], ["Cu", "6c", 0, 0, 0.1333], ["Cu", "6c", 0, 0, 0.4043], ["Zn", "3b", 0, 0, 0.5], ["Ga", "6c", 0, 0, 0.2454]], "relaxed_in": "r²SCAN", "starting_structure": "a calculated one from the Alexandria database"}, "ground_state": {"method": "r²SCAN", "program": "dft", "energy_above_hull_meV_per_atom": 101, "magnetic_order": "none"}, "notes_on_the_results": {"notes": ["The free electrons' plasma energy is 6.06 eV (6.6 across c and 4.9 along c). The plasmon is given for light polarised across c, where the crystal conducts best. That polarisation's ε₁ first rises through zero at 2.80 eV, but with an ε₂ of 9.5 that is too damped to count as a plasmon. The lowest zero that is sharp, or has little loss, is the plasmon at 13.79 eV.", "Up to 8 eV, the mean ε₂ of the transitions between bands has a local peak of 13 at 3.7 eV. For light polarised across c, the ε₂ of the transitions between bands is already over 1 at 0.3 eV, the lowest energy that is looked at, so no onset is given. A clear window, in which it stays under 1 just above the plasmon, is looked for only where the plasmon lies under 5 eV.", "At 633 nm, depending on the polarisation, it reflects 79% across c and 72% along c, a contrast of 7 points.", "Between 0.5 and 5 eV, a small sphere of it in water absorbs with its most prominent peak at 2.29 eV, where its cross-section for each volume is 33 μm² per μm³ and ε is −3.9 + 5.9i for the polarisation that absorbs most. By 5 eV that cross-section has risen further, to 89. The sphere's plasmon needs ε₁ near −3.5 and a small ε₂.", "From 2.81 eV to 3.30 eV, ε₁ is negative for one polarisation and positive for another, and that is the widest of several such stretches. But to count as hyperbolic it has to be larger in size than ε₂ in both, and no such range is 0.05 eV wide. Within that stretch it comes nearest at 3.04 eV, where ε is 1.3 + 11i across c and −1.7 + 7.1i along c."]}, "run_times": {"this_property": ["r²SCAN single point with independent-particle optics (8 atoms, 578 k-points, 289-point k-mesh for the optics, 107 bands, k·p interpolation between the k-points): 2.0 min on 4 vCPUs (Intel Xeon)."]}}